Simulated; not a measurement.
{"formula": "Mg2Ge", "space_group": "Fm-3m", "property": "the elastic constants, and the bulk, shear and Young's moduli", "method": {"name": "small strains, starting from the crystal as relaxed in RPBE", "program": "our DFT code", "run_in": "RPBE", "as_run": ["Our DFT code strained the relaxed crystal, in RPBE."], "in_general": "The cell is strained slightly along each independent direction, its atoms are relaxed, and the elastic constants are read from the stresses, in the ground state's own method and magnetic order. The moduli are Hill's means for a dense polycrystal at 0 K. They say how a perfect crystal gives at first, and nothing of when it yields or breaks. Our DFT code, VASP or ABINIT gives the forces and stresses, and our own scripts fit the constants to them. Outside our DFT code they also relax the atoms, and they correct VASP's stress for its cutoff."}, "notes": ["Our DFT code strained the relaxed crystal, in RPBE."], "values": {"bulk_modulus_in_GPa": 47, "shear_modulus_in_GPa": 41, "Young's_modulus_in_GPa": 95}, "structure": {"cell": {"a": 6.483}, "sites": [["Mg", "8c", 0.25, 0.25, 0.25], ["Ge", "4a", 0, 0, 0]], "relaxed_in": "RPBE", "starting_structure": "a measured one from the Crystallography Open Database"}, "notes_on_the_results": {"notes": ["Elastic constants in GPa (atoms relaxed under strains of about 1%): C₁₁ = 103, C₁₂ = 18.9, C₄₄ = 39.6.", "A polycrystal, by Hill's mean: bulk modulus 47.0 GPa, shear modulus 40.6 GPa, Young's modulus 94.6 GPa, Poisson's ratio 0.16."]}, "run_times": {"this_calculation": ["Our DFT code, RPBE relaxation in a fixed cell for the elastic constants, 2 runs (3 atoms, 16×16×16 k-mesh, 3 steps): 25 to 37 s each on 16 vCPUs (Intel Xeon)."]}}